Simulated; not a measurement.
{"formula": "RbIrO4", "space_group": "C2/c", "property": "electric field gradients and quadrupole couplings", "method": {"name": "r²SCAN", "program": "dft", "known_error": "These runs use's own PAW data, which differ from the ground state's."}, "notes": ["The gradients are for atoms at rest. Vzz is the tensor's principal value of largest size. A coupling is the size of eQVzz/h, for the isotope's tabulated quadrupole moment Q (Stone, IAEA, INDC(NDS)-0833, 2021). A site's number counts its element's sites in the structure's order.", "Spin–orbit coupling is left out, which can move the gradients at and beside Ir. In our tests it moved some heavy elements' by next to nothing, and Bi's in Bi₂Se₃ by over half."], "caution": "The crystal's structure or ground state is in some doubt; see the notes after the results.", "structure": {"cell": {"a": 6.754, "b": 10.951, "c": 6.206, "beta": 107.94}, "sites": [["Rb", "4e", 0, 0.168, 0.25], ["Ir", "4e", 0, 0.5005, 0.25], ["O", "8f", 0.0038, 0.3849, 0.5266], ["O", "8f", 0.2359, 0.0375, 0.6627]], "relaxed_in": "r²SCAN", "starting_structure": "a calculated one from the Alexandria database"}, "values": {"sites": {"Rb": {"Vzz_1e21_V_per_m2": 3.3, "asymmetry": 0.3, "isotope": "87Rb", "quadrupole_coupling_size_MHz": 10.6, "highest_NQR_line_MHz": 5.4}, "Ir": {"Vzz_1e21_V_per_m2": 5.47, "asymmetry": 0.48, "Vzz_axis": "at 18° to its shortest bond (to O)", "isotope": "191Ir", "quadrupole_coupling_size_MHz": 108, "highest_NQR_line_MHz": 56.0}, "O1": {"Vzz_1e21_V_per_m2": 7.97, "asymmetry": 0.08, "isotope": "17O", "quadrupole_coupling_size_MHz": 4.93, "highest_NQR_line_MHz": 1.48}, "O2": {"Vzz_1e21_V_per_m2": -8.25, "asymmetry": 0.63, "isotope": "17O", "quadrupole_coupling_size_MHz": 5.1, "highest_NQR_line_MHz": 1.44}}}, "ground_state": {"method": "r²SCAN", "program": "dft", "energy_above_hull_meV_per_atom": 21, "magnetic_order": "none"}, "notes_on_the_results": {"notes": ["By Löwdin's projections in the DFT code, Ir's d orbitals hold 6.51 electrons, and dxy + dx²−y² − (dxz + dyz)/2 − dz² is +0.67, with z along the axis of Vzz. These counts move charge from anions to cations, so they compare only between sites with like neighbours, and to about 0.03 electron. A positive imbalance makes Vzz more positive, but uneven p orbitals, which aren't counted, often outweigh it.", "The gradient at Ir is less sure than the known error says.", "The remaining notes are on the crystal's structure and ground state.", "In our tests on compounds of Rh, Ir, Pd, Pt or Au with oxygen or a halogen, so narrow a gap in r²SCAN was typically 45 to 65% narrower than HSE06's, which may itself be too wide."]}, "run_times": {"this_property": ["r²SCAN single point with electric field gradients (12 atoms, 180 k-points): 37 s on 4 vCPUs (Intel Xeon).", "r²SCAN single point (12 atoms, 180 k-points): 38 s on 4 vCPUs (Intel Xeon).", "Together these used 5.0 vCPU-minutes."]}}